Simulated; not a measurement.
{"formula": "LaIrGe2", "space_group": "Cmcm", "property": "surface energy and work function", "of": {"face": "(0 1 0)", "termination": "Ge, with La at 1.18 Å beneath it as cut"}, "method": {"name": "r²SCAN on a slab", "program": "dft", "known_error": "In our r²SCAN tests, work functions were 0.2 eV too low on average and up to 0.7 (37 faces of 16 crystals), and five elements' mean surface energies within 21% of measurement; compounds' are untested."}, "notes": ["The surface stress is rough: in our test on one face of a metal, it went from 0.8 to 1.9 N/m with the mesh and the thickness.", "The cut breaks 20.7 La–Ge (3.39 Å) and 10.3 Ge–Ge (2.60 Å) bonds per nm², for the two new faces together.", "The slab is bare and stoichiometric. A learned potential (PET-OMat) chose its cut and starting positions, from which r²SCAN relaxed it. A reconstruction may have been missed, and no other thickness was tried.", "The values leave out spin–orbit coupling."], "caution": "The crystal's structure or ground state is in some doubt; see the notes after the results.", "structure": {"cell": {"a": 4.404, "b": 17.251, "c": 4.394}, "sites": [["La", "4c", 0, 0.1091, 0.25], ["Ir", "4c", 0, 0.3199, 0.25], ["Ge", "4c", 0, 0.4596, 0.25], ["Ge", "4c", 0, 0.7496, 0.25]], "relaxed_in": "r²SCAN", "starting_structure": "a calculated one from the Open Quantum Materials Database", "slab": {"atoms": 16, "thickness_A": 17.3, "surface_cell": {"a": 4.4, "b": 4.39, "gamma": 90.0}}}, "values": {"surface_energy_J_per_m2": 1.3, "work_function_eV": 4.42, "tensile_surface_stress_averaged_over_directions_N_per_m": 0.1, "outer_atoms_move_out_from_slab_middle_A": {"Ge": -0.11}}, "ground_state": {"method": "r²SCAN", "program": "dft", "energy_above_hull_meV_per_atom": 0, "magnetic_order": "none"}, "notes_on_the_results": {"notes": ["The remaining notes are on the crystal's structure and ground state.", "Learned potentials relaxed some other structures of this formula and put them higher, and DFT didn't calculate them, so one may still be lower."]}, "run_times": {"this_property": ["The learned potential PET-OMat, first guess at the structure, which DFT may not use (8 atoms): 8 s on 4 vCPUs (AMD EPYC).", "The learned potential PET-OMat, screening and relaxations of candidate slabs, 4 runs (at most 112 atoms): from 28 s (1 face) to 3.0 min (13 faces) on 16 vCPUs, summing to 4.9 min.", "r²SCAN relaxation in a fixed cell, 3 runs (cell with vacuum, 5 steps): from 25 s (16 atoms, 81 k-points) to 47 s (24 atoms, 45 k-points) on 16 vCPUs (AMD EPYC), summing to 1.9 min.", "r²SCAN single point, 6 runs: from 21 s (8 atoms, 1,456 k-points) to 51 s (24 atoms, 91 k-points, cell with vacuum) on 16 vCPUs (AMD EPYC), summing to 3.0 min.", "Together these used 2.6 vCPU-hours.", "These runs were for 3 cuts of its faces together."]}}